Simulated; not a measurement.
{"formula": "CaMg4Au", "space_group": "Pmma", "property": "relaxed structure and formation energy", "method": {"name": "r²SCAN", "program": "our DFT code", "known_error": "On alloys and other crystals with few anions or none in our tests, it missed measured formation enthalpies by 0.05 eV per atom and volumes by 1.5% on average. Its competing phases and elements may have used one too. Put on one zero, their energies agreed within 0.13 meV per atom in nine of ten, but about one magnetic run in fifty ended in another state."}, "notes": ["A learned potential took the relaxation's first steps, and DFT finished it. No distortion of lower symmetry was looked for, except any that an order of spins or orbitals brings, so the crystal may be unstable against one.", "The values with spin–orbit coupling rest on a further run, with no atom moved. All the others leave it out. In our tests on six compounds, our DFT code and VASP differed by 0.01 eV per atom on average in the coupling's effect on the formation energy.", "The hull is built from a list of measured and predicted phases of these elements, in the same method. Most of those were relaxed by a learned potential and then loosely by DFT, which in a few left the potential's cell as it was.", "In our tests the cohesive energies of 22 transition metals missed by 0.4 eV per atom on average, and a compound carries its elements' errors in proportion.", "The states at the Fermi level are averaged over about 0.1 eV.", "A label such as Mg1 counts that element's sites, in the structure's order.", "The formation energy is relative to fcc Ca, hcp Mg and fcc Au.", "Our list of phases has no other structure of this formula, so none was compared."], "structure": {"cell": {"a": 8.827, "b": 4.288, "c": 7.635}, "sites": [["Ca", "2e", 0.25, 0, 0.4021], ["Mg", "2a", 0, 0, 0], ["Mg", "2f", 0.25, 0.5, 0.0477], ["Mg", "4j", 0.0636, 0.5, 0.6984], ["Au", "2e", 0.25, 0, 0.7986]], "relaxed_in": "r²SCAN", "before_relaxation": {"source": "a calculated one from the Alexandria database", "space_group": "Pmma", "cell": {"a": 8.814, "b": 4.368, "c": 7.604}, "sites": [["Ca", "2e", 0.25, 0, 0.3991], ["Mg", "2a", 0, 0, 0], ["Mg", "2f", 0.25, 0.5, 0.0506], ["Mg", "4j", 0.0607, 0.5, 0.6977], ["Au", "2e", 0.25, 0, 0.7968]]}}, "values": {"formation_energy_eV_per_atom": -0.339, "energy_above_hull_meV_per_atom": 14, "cohesive_energy_eV_per_atom": 2.4, "band_gap_eV": 0.0, "states_at_fermi_level_per_eV_per_atom": 0.4, "unenhanced_sommerfeld_coefficient_mJ_per_K2_per_mol_of_atoms": 0.95, "density_g_per_cm3": 3.84, "volume_Å3_per_atom": 24.08, "magnetic_order": "none", "formation_energy_with_spin_orbit_eV_per_atom": -0.351, "band_gap_with_spin_orbit_eV": 0.0, "states_at_fermi_level_with_spin_orbit_per_eV_per_atom": 0.4, "dimensions_of_bonding": 3, "is_polar": false, "nearest_neighbours_Å": {"Mg–Au": 2.69, "Ca–Au": 3.03}, "neighbours": {"Ca": "1 Au at 3.03 Å and 12 Mg at 3.45 to 3.78 Å", "Mg1": "2 Au at 2.69 Å (180° apart), 8 Mg (4 at 3.10 and 4 at 3.20 Å) and 2 Ca at 3.78 Å", "Mg2": "2 Au at 2.87 Å, 8 Mg (4 at 3.10, 2 at 3.13 and 2 at 3.38 Å) and 2 Ca at 3.45 Å [distorted cuboctahedron]", "Mg3": "2 Au at 2.81 Å (100° apart), 6 Mg at 3.13 to 3.38 Å and 4 Ca (2 at 3.52 and 2 at 3.58 Å)", "Au": "8 Mg (2 at 2.69, 4 at 2.81 and 2 at 2.87 Å) and 1 Ca at 3.03 Å"}, "lowest_mixture_of_other_formulas": [{"formula": "Mg3Au", "space_group": "P6_3cm", "share_of_atoms": 0.444, "formation_energy_eV_per_atom": -0.434, "structure_is_from": "the Materials Project"}, {"formula": "CaMg2", "space_group": "P6_3/mmc", "share_of_atoms": 0.333, "formation_energy_eV_per_atom": -0.131, "structure_is_from": "the Materials Project"}, {"formula": "CaMg2Au", "space_group": "Cmcm", "share_of_atoms": 0.222, "formation_energy_eV_per_atom": -0.523, "structure_is_from": "OQMD"}], "energy_above_that_mixture_meV_per_atom": 14}, "notes_on_the_results": {"notes": ["The relaxed crystal is itself among the listed phases, one from Alexandria.", "No moments survive from a start with parallel spins."]}, "run_times": {"relaxation_and_ground_state": ["The learned potential PET-MAD, first guess at the structure, which DFT may not use (12 atoms): 12 s on 4 vCPUs (AMD EPYC).", "Our DFT code, r²SCAN single point, 3 runs (12 atoms): from 14 s (108 k-points, light settings) to 27 s (108 k-points, spin-polarised, light settings) on 4 vCPUs (AMD EPYC), summing to 63 s.", "Our DFT code, r²SCAN single point (12 atoms, 320 k-points): 11 s on 16 vCPUs (AMD EPYC).", "Our DFT code, r²SCAN relaxation, 2 runs (12 atoms): 11 s (144 k-points, 6 steps) and 18 s (320 k-points, 5 steps) on 16 vCPUs.", "Our DFT code, r²SCAN single point with band energies (12 atoms, 168 k-points, bands at 158 k-points): 15 s on 16 vCPUs (AMD EPYC).", "Our DFT code, r²SCAN single point with density of states (12 atoms, 72 k-points, 576-point k-mesh for the density of states): 11 s on 16 vCPUs (AMD EPYC).", "Our DFT code, r²SCAN+SOC single point with density of states (12 atoms, 72 k-points, 576-point k-mesh for the density of states): 31 s on 16 vCPUs (AMD EPYC).", "Together these used 31 vCPU-minutes."]}}